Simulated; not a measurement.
{"formula": "YCuBN", "space_group": "P4/nmm", "property": "orbital make-up of the electronic states", "method": {"name": "r²SCAN, with Löwdin's projections of the states", "program": "our DFT code", "known_error": "In our tests on 61 crystals, our DFT code and VASP agreed within 0.05 eV on a centre and 1 point on a share nine times in ten, but another choice of orbitals often changes a share by 10 to 60% of itself, and typically moves a centre by 0.1 eV, or by 0.3 for an early metal's d and 0.7 for a metal's p."}, "notes": ["Our DFT code projects the states on free atoms' orbitals, made orthogonal by Löwdin's method, and our own script averages over energy, so counts and shares are approximate.", "A shell's centre is the mean energy of the middle 80% of its filled states, over all its element's atoms, and its marks are the means around their 10% and 90% points. Its count includes its share of the bonds, so a formally empty shell has one too.", "What a shell has below the lowest energy that is counted, as in the 2s bands of N, O and F, is left out, so its count can be short.", "Energies are from the Fermi level, and states are counted down to −12 eV. A shell may have gaps between its marks, so its centre is a mean and needn't be a level. Weight in a distant band can pull a mark far out, and the centre too.", "Densities of states are of both spins, and are converged to about 5%, except beside narrow peaks and in dips. Those at the Fermi level are averaged over about 0.1 eV, so beside a steep edge they take in its tail.", "The rest of the states lies in shells that aren't named, such as most elements' outer s, or in no orbital, as between the atoms. Most metals' empty p shells aren't projected on, so their neighbours' counts and shares take in part of that weight.", "The d shell of Y is wide enough to take in part of the neighbours' states, so its weight in the filled states and at the Fermi level can be too high."], "structure": {"origin_choice": 2, "cell": {"a": 3.496, "c": 7.705}, "sites": [["Y", "2c", 0.25, 0.25, 0.3346], ["Cu", "2a", 0.75, 0.25, 0], ["B", "2c", 0.25, 0.25, 0.8262], ["N", "2c", 0.25, 0.25, 0.6389]], "relaxed_in": "r²SCAN", "starting_structure": "a calculated one from the Alexandria database"}, "values": {"filled_shells": {"Y 4d": {"electrons_per_atom": 1.7, "centre_eV": -3.84, "lower_mark_eV": -7.6, "upper_mark_eV": -0.5}, "Cu 3d": {"electrons_per_atom": 9.6, "centre_eV": -3.79, "lower_mark_eV": -5.4, "upper_mark_eV": -2.6}, "B 2p": {"electrons_per_atom": 2.4, "centre_eV": -4.47, "lower_mark_eV": -7.3, "upper_mark_eV": -0.7}, "N 2p": {"electrons_per_atom": 4.1, "centre_eV": -4.99, "lower_mark_eV": -7.3, "upper_mark_eV": -2.6}}, "states_at_the_fermi_level_per_eV_per_atom": 0.29, "mean_states_per_eV_per_atom_in_ranges_from_the_fermi_level": {"−1.5 to 0 eV": 0.29, "−0.3 to 0 eV": 0.31, "0 to 0.3 eV": 0.28, "0 to 1.5 eV": 0.24}, "shares_at_the_fermi_level_percent": {"B 2p": 30, "Y 4d": 29, "Cu 3d": 14, "N 2p": 14, "the rest": 13}, "states_at_the_fermi_level_per_eV_per_atom_of_its_element": {"Y 4d": 0.34, "Cu 3d": 0.16, "B 2p": 0.35, "N 2p": 0.16}}, "ground_state": {"method": "r²SCAN", "program": "our DFT code", "energy_above_hull_meV_per_atom": 68, "magnetic_order": "none"}, "notes_on_the_results": {"notes": ["Within 1.5 eV of the Fermi level the density of states, per eV and atom and averaged over about 0.1 eV, is highest (0.35) at −0.40 eV. Within 1.5 eV of the Fermi level it is lowest (0.16) at the upper end of that range."]}, "run_times": {"this_property": ["Our DFT code, r²SCAN single point with density of states (8 atoms, 500 k-points, 3,249-point k-mesh for the density of states): 9 s on 16 vCPUs (AMD EPYC)."]}}